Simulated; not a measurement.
{"formula": "Cr", "space_group": "Pm-3n", "property": "electron–phonon coupling and superconductivity", "method": {"name": "Harmonic phonons and their coupling to the electrons by linear response in r²SCAN, without spin–orbit coupling, and then the isotropic Eliashberg equations, with an assumed μ* of 0.13, the conventional value (arXiv:cond-mat/9604124), which we take at the phonons' root mean square energy", "program": "dft", "known_error": "In our tests on 39 superconductors it gave 0.3 to 5.5 times the measured transition temperature, and typically 1.3 times, on 20 its λ was typically 1.5 times the value inferred from experiment, and a few metals that hardly superconduct, or don't, got transitions of up to 12 K."}, "notes": ["The mesh of phonons stands for a supercell 14 Å wide. The electrons' smearing of 0.4 eV, with which the phonons were calculated, can hide a weak charge-density wave. For the sums over the Fermi surface, the phonons and their coupling were interpolated onto a much denser mesh.", "A transition temperature of zero means that none was found down to 0.1 K.", "The remaining notes are on the crystal's structure and ground state.", "A real form can lie above another if it is made at high pressure or temperature. DFT can also misrank two forms, as r²SCAN puts rutile above anatase, and hcp Co above bcc."], "caution": "Some of these results are doubtful; see the notes after them.", "values": {"electron_phonon_coupling_lambda": 0.28, "three_lowest_branches_share_of_lambda_percent": 12, "most_strongly_coupled_share_of_the_zone_that_gives_half_of_lambda_percent": 39, "superconducting_temperature_K": 0.0, "superconducting_temperature_at_other_mu_star_K": {"0.10": 0, "0.16": 0}, "superconducting_temperature_anisotropic_K": 0.0, "sommerfeld_coefficient_with_phonon_enhancement_mJ_per_K2_per_mol_of_formula_units": 1.3, "states_of_both_spins_at_fermi_level_per_eV_per_atom": 0.43, "plasma_energy_eV": 3.8, "root_mean_square_fermi_speed_1e6_m_per_s": 0.38, "coupling_weighted_logarithmic_mean_phonon_energy_meV": 29, "coupling_weighted_root_mean_square_phonon_energy_meV": 31, "lambda_times_mean_square_phonon_energy_meV2": 270, "phonon_energy_below_which_half_of_lambda_lies_meV": 31, "highest_phonon_energy_meV": 43}, "measured": ["Measured on Cr (Im-3m): Sommerfeld coefficient 1.47 mJ/(K²·mol of atoms) (low-temperature calorimetry).", "Measured on Cr (bcc, Im-3m): Sommerfeld coefficient 1.4 mJ/(K²·mol of atoms).", "Measured on Cr (Im-3m): Sommerfeld coefficient 1.42 mJ/(K²·mol of atoms).", "Measured on Cr (Im-3m): electron–phonon coupling constant 0.13 (femtosecond pump-probe reflectivity).", "Measured on Cr (Im-3m): superconducting temperature 1.52 K (ion-beam sputtered film).", "Measured on Cr (Im-3m): superconducting temperature 1.52 K (maximum reported for thin films)."], "structure": {"cell": {"a": 4.509}, "sites": [["Cr", "2a", 0, 0, 0], ["Cr", "6c", 0.25, 0, 0.5]], "relaxed_in": "r²SCAN", "starting_structure": "a calculated one from the Materials Project"}, "ground_state": {"method": "r²SCAN", "program": "dft", "energy_above_hull_meV_per_atom": 355, "magnetic_order": "none"}, "notes_on_the_results": {"notes": ["The density of states is averaged over much less than 0.1 eV, and a mean over that range differs from it.", "With an eighth of the points on the mesh for the Fermi surface, λ comes out within 1%. The full mesh's density of states is within 3% of the converged one. The phonons' own mesh wasn't refined. The phonons were calculated directly at none of the wavevectors that would double the primitive cell, so an instability there could be missed.", "The remaining notes are on the crystal's structure and ground state.", "Another structure of this formula, a measured one (COD 5000220) in space group Im-3m, lies 355 meV per atom below the crystal."]}, "run_times": {"this_property": ["r²SCAN single point, 2 runs (8 atoms): 5 s (5×5×5 k-mesh) and 10 s (11×11×11 k-mesh) on 4 vCPUs (AMD EPYC).", "r²SCAN relaxation (8 atoms, 500 k-points, 4 steps): 7 s on 4 vCPUs (AMD EPYC).", "r²SCAN DFPT electron–phonon coupling with its ground state, Boltzmann resistivity and Eliashberg equations (8 atoms, 6×6×6 k-mesh, 3×3×3 q-mesh, 18×18×18 fine k- and q-mesh): 6.3 min on 16 vCPUs (AMD EPYC).", "Together these used 1.7 vCPU-hours."]}}